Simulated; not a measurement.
{"formula": "TaMn2", "space_group": "P6_3/mmc", "property": "relaxed structure and ground state", "method": {"name": "revPBE", "program": "dft", "in_general": "The crystal is relaxed with density functional theory in a plane-wave PAW code, using revPBE, a GGA functional, with spin. DFT starts from a learned potential's guess (PET-MAD or PET-OMat) where that lies near the starting structure, and from the starting structure too where the guess goes far. A few collinear magnetic orders are tried wherever a moment survives, and the relaxation keeps the starting symmetry unless such an order lowers it. All this is at 0 K, for perfectly ordered crystals, without zero-point energy, spin–orbit coupling, a Hubbard U or long-range dispersion forces."}, "structure": {"cell": {"a": 4.836, "c": 7.97}, "sites": [["Ta", "4f", "1/3", "2/3", 0.0645], ["Mn", "2a", 0, 0, 0], ["Mn", "6h", 0.8284, 0.6568, 0.25]], "relaxed_in": "revPBE", "starting_structure": "a calculated one from the Materials Project", "before_relaxation": {"space_group": "P6_3/mmc", "cell": {"a": 4.952, "c": 7.869}, "sites": [["Ta", "4f", "1/3", "2/3", 0.0603], ["Mn", "2a", 0, 0, 0], ["Mn", "6h", 0.8301, 0.6602, 0.25]]}}, "values": {"volume_Å3_per_atom": 13.45, "density_g_per_cm3": 11.96, "formation_energy_eV_per_atom": -0.222, "band_gap_eV": 0.0, "magnetic_order": "antiferromagnetic", "net_spin_moment_μB_per_formula_unit": 0.0, "largest_atomic_spin_moment_μB": 1.08}, "notes_on_the_results": {"notes": ["Relaxed TaMn₂: space group P6_3/mmc, 12 atoms in the primitive cell, 13.45 Å³ per atom, 11.96 g/cm³", "Neighbours: Ta has 12 Mn (6 at 2.83, 3 at 2.84 and 3 at 2.85 Å) and 4 Ta (1 at 2.96 and 3 at 2.98 Å). Mn1 has 6 Mn at 2.46 Å and 6 Ta at 2.84 Å [icosahedron]. Mn2 has 6 Mn (2 at 2.35, 2 at 2.46 and 2 at 2.49 Å) and 6 Ta (4 at 2.83 and 2 at 2.85 Å) [icosahedron].", "Formation energy: −0.222 eV per atom, from bcc Ta (space group Im-3m) and α-Mn (space group I-43m, taken as ferrimagnetic, unlike the real metal).", "Magnetism: antiferromagnetic, with no net moment. Spins are opposed in 2/3 of the Mn2–Mn2 pairs at 2.35 Å and in none of the Mn1–Mn2 pairs at 2.46 Å. The moments within atomic spheres, whose radii are about 0.4 of each atom's shortest bond and so grow with it, are Ta ±0.04; Mn1 ±1.08; Mn2 ±1.04 and ±0.94 μB.", "This is the lowest state found from 30 collinear starts. On the structure relaxed from parallel spins, rougher runs with fewer k-points give the states these energies in meV per Mn, by the share of pairs that are opposed: this order (2/3 of Mn2–Mn2 at 2.35 Å, none of Mn1–Mn2 at 2.45 Å, none of Mn1–Mn1 at 3.97 Å and 2/3 at 4.83 Å), −12.0; none of Mn2–Mn2 at 2.35 Å, half of Mn1–Mn2 at 2.45 Å, none of Mn1–Mn1 at 3.97 Å and none at 4.83 Å (0.5 to 1.0 μB on Mn), −0.5; none of Mn2–Mn2 at 2.35 Å, half of Mn1–Mn2 at 2.45 Å, none of Mn1–Mn1 at 3.97 Å and none at 4.83 Å (0.4 to 1.0 μB on Mn), −0.5; parallel (0.7 μB on Mn), 0. With each relaxed and with the full k-points, this state lies 14.7 meV per Mn below parallel spins. The list leaves out further states, from +6.2 up.", "This order strains the crystal by up to 0.4% and shifts atoms by up to 0.02 Å, which is averaged out in the structure above.", "Band gap (revPBE): none, so it is a metal. The density of states at the Fermi level, averaged over about 0.1 eV, is 1.06 per eV per atom."]}, "run_times": {"this_calculation": ["revPBE single point, 8 runs (12 atoms): from 5 s (320 k-points, light settings) to 39 s (320 k-points, spin-polarised, light settings) on 4 vCPUs, summing to 2.0 min.", "revPBE single point, 7 runs (spin-polarised): from 24 s (24 atoms, 160 k-points, light settings) to 99 s (24 atoms, 300 k-points) on 16 vCPUs, summing to 5.4 min.", "revPBE relaxation, 4 runs (spin-polarised): from 13 s (12 atoms, 320 k-points, 7 steps) to 60 s (24 atoms, 108 k-points, 8 steps) on 16 vCPUs (Intel Xeon), summing to 2.6 min.", "revPBE single point, 13 runs (12 atoms, spin-polarised, light settings): from 16 s (245 k-points) to 12 min (320 k-points) on 4 vCPUs, summing to 36 min.", "revPBE single point, 12 runs (spin-polarised, light settings): from 35 s (24 atoms, 160 k-points) to 4.0 min (12 atoms, 320 k-points) on 16 vCPUs, summing to 23 min.", "revPBE single point (12 atoms, 320 k-points, spin-polarised, light settings): 3.6 min on 32 vCPUs (Intel Xeon).", "revPBE single point with band energies (24 atoms, 350 k-points, bands at 145 k-points, spin-polarised): 63 s on 16 vCPUs (Intel Xeon).", "Together these used 13 vCPU-hours."]}}